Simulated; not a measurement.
{"formula": "Fe2MnSb", "space_group": "Fm-3m", "property": "magnetic moments under pressure", "method": {"name": "r²SCAN, from cells of slightly less and more volume with the shape and atoms relaxed, at 0 K", "program": "dft", "known_error": "In our tests of r²SCAN on three strongly magnetic metals, the net moment's fall with pressure was within 12% of the measured one in two of them, but three times too small in YFe₂, and in 29 crystals whose d ln m/d ln V was 1 or more, another meta-GGA found no magnetic order in half, and typically differed by a factor of two in the rest."}, "notes": ["The values leave out spin–orbit coupling.", "The remaining notes are on the crystal's structure and ground state.", "r²SCAN puts the magnetic metals Cr, Fe and Co too low in energy beside many of their compounds, so one that has been made can seem unstable, most of all where that element is among its competing phases.", "A non-collinear magnetic order, of which none was calculated, may be lower.", "r²SCAN can give a metal moments that are too large, or that the real one lacks, and can choose the wrong order."], "caution": "Some of these results are doubtful; see the notes after them.", "structure": {"cell": {"a": 6.064}, "sites": [["Fe", "8c", 0.25, 0.25, 0.25], ["Mn", "4a", 0, 0, 0], ["Sb", "4b", 0.5, 0.5, 0.5]], "relaxed_in": "r²SCAN", "starting_structure": "a calculated one from the Alexandria database"}, "values": {"log_moment_slope_with_log_volume": 1.09, "hydrostatic_bulk_modulus_GPa": 114}, "ground_state": {"method": "r²SCAN", "program": "dft", "energy_above_hull_meV_per_atom": 282, "magnetic_order": "antiferromagnetic"}, "notes_on_the_results": {"notes": ["With 2% less and more volume (steps of 0.02 in ln V), and the shape and atoms relaxed, in the same magnetic order, the pressure changes by +2.40 and −2.16 GPa, which is a bulk modulus of 114 GPa.", "The integral of the spin density's size, which is 2.08 μB per atom, changes by −2.24% when squeezed and by +2.14% when stretched, so d ln m/d ln V is 1.09.", "Its elastic constants didn't settle whether the structure is mechanically stable, and these results are for it with its symmetry kept.", "The remaining notes are on the crystal's structure and ground state.", "In its magnetic order, a distortion strains the crystal by up to 1.3% and shifts atoms by up to 0.07 Å, which is averaged out in the structure that is given."]}, "run_times": {"this_property": ["r²SCAN relaxation in a fixed cell, 7 runs (8 atoms, 768 k-points, spin-polarised): from 12 s (1 step) to 36 s (4 steps) on 16 vCPUs (Intel Xeon), summing to 2.7 min."]}}